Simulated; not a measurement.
{"formula": "BaClF", "space_group": "P4/nmm", "property": "electric field gradients and quadrupole couplings", "method": {"name": "r²SCAN", "program": "dft", "known_error": "In our tests on 74 crystals, 83 quadrupole couplings of various elements lay typically 10% from the measured ones, and within 25% four times in five, though small ones can be far off."}, "notes": ["The gradients are for atoms at rest. Vzz is the tensor's principal value of largest size. A coupling is the size of eQVzz/h, for the isotope's tabulated quadrupole moment Q (Stone, IAEA, INDC(NDS)-0833, 2021).", "The remaining notes are on the crystal's structure and ground state.", "The gap of a halide in r²SCAN is typically 25 to 35% too narrow, by our tests."], "structure": {"origin_choice": 2, "cell": {"a": 4.405, "c": 7.24}, "sites": [["Ba", "2c", 0.25, 0.25, 0.2039], ["Cl", "2c", 0.25, 0.25, 0.6495], ["F", "2a", 0.75, 0.25, 0]], "relaxed_in": "r²SCAN", "starting_structure": "a measured one from the Crystallography Open Database"}, "values": {"sites": {"Ba": {"Vzz_1e21_V_per_m2": 0.72, "asymmetry": 0.0, "isotope": "137Ba", "quadrupole_coupling_size_MHz": 4.12, "highest_NQR_line_MHz": 2.06}, "Cl": {"Vzz_1e21_V_per_m2": -1.25, "asymmetry": 0.0, "Vzz_axis": "along c (towards a neighbouring Ba)", "isotope": "35Cl", "quadrupole_coupling_size_MHz": 2.46, "highest_NQR_line_MHz": 1.23}, "F": {"Vzz_1e21_V_per_m2": 0.098, "asymmetry": 0.0}}}, "ground_state": {"method": "r²SCAN", "program": "dft", "energy_above_hull_meV_per_atom": 0, "magnetic_order": "none"}, "notes_on_the_results": {"notes": ["By Löwdin's projections, Cl's p orbital along the axis of Vzz holds 1.84 electrons, and the two across it 1.83 each on average. These counts move charge from anions to cations, so they compare only between sites with like neighbours, and to about 0.03 electron. In our tests an imbalance of under 0.2 electron followed the gradient poorly."]}, "run_times": {"this_property": ["r²SCAN single point with electric field gradients (6 atoms, 294 k-points): 5 s on 4 vCPUs (AMD EPYC).", "r²SCAN single point (6 atoms, 294 k-points): 6 s on 4 vCPUs (AMD EPYC).", "Together these used 44 vCPU-seconds."]}}